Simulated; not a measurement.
{"formula": "Cr3TeBr7", "space_group": "P3m1", "property": "one free layer's structure and bands, and the energy to peel it off the crystal", "method": {"name": "r²SCAN+U+rVV10 (U = 1 eV on Cr), with HSE06 for the gap that is marked so", "program": "dft", "known_error": "Layers with moments or a Hubbard U are all but untested against measurement, and in our tests of r²SCAN+rVV10 on others its exfoliation energies lay within the wide scatter of measurements for three crystals and 35% under the one measurement for a fourth, the gaps of 11 monolayers were on average a fifth narrower than tunnelling spectra give on a substrate (which itself narrows them), and the ionisation energies of three dichalcogenides were within 0.15 eV of the usual values on a substrate, so that with the narrow gaps their affinities came out 0.4 to 0.6 eV too large, while wide-gap BN's ionisation energy was 1.5 eV too small. Those tests were all without HSE06."}, "notes": ["The gap is called direct or indirect in the zone of the layer's magnetic cell.", "The layer is polar, so its ionisation energies and affinities are for its lower face and then its upper one, by the heights in its structure.", "The layer's gap and levels depend on the Hubbard U, and on the program: in our tests on three such layers, two programs' gaps differed by 0.03 to 0.5 eV.", "The layer's other figures leave out spin–orbit coupling.", "The free layer keeps the order of spins that it has within the crystal, and no other was tried.", "The crystal's spins or orbitals distort it. The bulk structure given here averages that out, but the layer keeps it, and its strain and contacts are counted from the distorted crystal.", "The shortest contact between the crystal's layers is Te–Br.", "The layer was relaxed with about 14 Å of vacuum between its images, keeping its symmetry, and wasn't tested for distortions or unstable vibrations. Its cell is converged to about 0.3% by its stress, with any steps made between relaxations in fixed cells.", "The space group and the ground state are the bulk crystal's, as are the sizes of the errors in the later notes, though their warnings about the method hold for the layer too.", "The remaining notes are on the crystal's structure and ground state.", "In our tests on five chlorides and bromides, the gap in r²SCAN with a U was up to 1.5 eV too narrow.", "With spin–orbit coupling a gap in r²SCAN+U+rVV10 is usually too narrow, so it needn't be nearer the real one than the gap without.", "r²SCAN+U+rVV10 can choose the wrong magnetic order, or give one to a crystal that really has none."], "caution": "Some of these results are doubtful; see the notes after them.", "structure": {"free_layer": {"layer_group_in_its_standard_setting": "cm11", "cell": {"a": 7.423, "b": 12.79, "gamma": 90.0}, "columns": ["element", "x", "y", "height_Å", "moment_within_its_sphere_μB"], "atoms": [["Cr", 0.0, 0.0405, 0.026, 3.04], ["Cr", 0.2494, 0.2892, 0.026, -3.04], ["Cr", 0.2506, 0.7892, 0.026, 3.04], ["Cr", 0.5, 0.5405, 0.026, -3.04], ["Cr", 0.7494, 0.7892, 0.026, 3.04], ["Cr", 0.7506, 0.2892, 0.026, -3.04], ["Te", 0.0, 0.8727, -1.599, -0.31], ["Te", 0.5, 0.3727, -1.599, 0.31], ["Br", 0.2399, 0.126, -1.386, 0.0], ["Br", 0.2601, 0.626, -1.386, 0.0], ["Br", 0.7399, 0.626, -1.386, 0.0], ["Br", 0.7601, 0.126, -1.386, 0.0], ["Br", 0.0, 0.3664, -1.363, 0.06], ["Br", 0.5, 0.8665, -1.363, -0.06], ["Br", 0.0, 0.7123, 1.415, -0.06], ["Br", 0.5, 0.2123, 1.415, 0.06], ["Br", 0.2394, 0.9531, 1.421, -0.07], ["Br", 0.2606, 0.4531, 1.421, 0.07], ["Br", 0.7394, 0.4531, 1.421, 0.07], ["Br", 0.7606, 0.9531, 1.421, -0.07], ["Br", 0.0, 0.2066, 1.599, 0.01], ["Br", 0.5, 0.7066, 1.599, -0.01]], "relaxed_in": "r²SCAN+U+rVV10 (U = 1 eV on Cr)"}, "bulk_crystal": {"cell": {"a": 7.404, "c": 6.201}, "sites": [["Cr", "3d", 0.1677, 0.8323, 0], ["Te", "1a", 0, 0, 0.2597], ["Br", "1b", "1/3", "2/3", 0.7473], ["Br", "3d", 0.4941, 0.5059, 0.2276], ["Br", "3d", 0.8386, 0.1614, 0.7757]], "relaxed_in": "r²SCAN+U+rVV10 (U = 1 eV on Cr)", "starting_structure": "a calculated one, made by putting other elements into a structure from the Materials Project or the Crystallography Open Database and relaxing it with the learned potential PET-OMat"}}, "values": {"exfoliation_energy_meV_per_Å2": 14.2, "exfoliation_energy_meV_per_atom": 61, "layer_band_gap_eV": 1.84, "layer_gap_is_direct": false, "layer_least_direct_gap_eV": 2.0, "layer_valence_top_at": "Γ", "layer_conduction_bottom_at": "S", "layer_band_gap_hse06_eV": 2.49, "layer_band_gap_with_spin_orbit_eV": 1.65, "layer_ionisation_energy_eV": [6.74, 6.83], "layer_electron_affinity_eV": [4.9, 4.99], "layer_step_in_vacuum_level_eV": 0.09, "layer_magnetic_order": "antiferromagnetic", "layer_thickness_between_outermost_nuclei_Å": 3.2, "layer_strain_when_freed_percent": 0.0, "layer_spacing_in_the_crystal_Å": 6.2, "shortest_contact_between_layers_Å": 3.81}, "ground_state": {"method": "r²SCAN+U+rVV10", "program": "dft", "energy_above_hull_meV_per_atom": 9, "magnetic_order": "antiferromagnetic"}, "notes_on_the_results": {"notes": ["Where the edges lie is less sure than the gap, since other valleys may come close.", "In HSE06, by the DFT code, at the same positions and without spin–orbit coupling or a dipole correction, the layer's gap is 2.49 eV. The crystal's gap in HSE06 is 2.29 eV.", "In the DFT code's r²SCAN+U+rVV10, with no dipole correction, the layer's gap is 1.65 eV with spin–orbit coupling and 1.84 eV without. The run with the coupling was started with the spins along the layer's normal.", "The cell given is the layer's magnetic one, with 2 times the area of its chemical cell.", "The remaining notes are on the crystal's structure and ground state.", "In its magnetic order, a distortion strains the crystal by up to 0.3% and shifts atoms by up to 0.01 Å, which is averaged out in the structure that is given."]}, "run_times": {"this_property": ["r²SCAN+U+rVV10 single point, 9 runs (22 atoms, spin-polarised): from 9 s (30 k-points) to 32 s (6 k-points, cell with vacuum) on 16 vCPUs, summing to 2.0 min.", "r²SCAN+U+rVV10 relaxation in a fixed cell, 3 runs (22 atoms, 6 k-points, spin-polarised, cell with vacuum): from 20 s to 25 s (both of those: 5 steps) on 16 vCPUs (AMD EPYC), summing to 68 s.", "r²SCAN+U+rVV10 single point with band energies, 5 runs (22 atoms, spin-polarised, cell with vacuum): from 28 s (4 k-points, bands at 12 k-points) to 87 s (6 k-points, bands at 33 k-points) on 16 vCPUs (AMD EPYC), summing to 5.6 min.", "HSE06 single point with band energies, 2 runs (22 atoms, bands at 4 k-points, spin-polarised): 2.5 min (18 k-points) and 3.9 min (4 k-points, cell with vacuum) on 32 vCPUs (Intel Xeon).", "r²SCAN+U+rVV10+SOC single point with band energies, 2 runs (22 atoms, 4 k-points, cell with vacuum): 43 s (bands at 12 k-points) and 45 s (with a search for the band edges over many further k-points) on 16 vCPUs (AMD EPYC).", "Together these used 6.1 vCPU-hours."]}}